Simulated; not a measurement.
{"formula": "Ba2BiMnS5", "space_group": "Cmc2_1", "property": "lattice thermal conductivity", "of": {"temperature_K": 600}, "method": {"name": "the phonons' Boltzmann equation with three-phonon, four-phonon and isotope scattering but none by spins, and wave-like tunnelling between branches, on forces from r²SCAN+rVV10", "program": "The DFT code, phono3py 4.13 and FourPhonon 1.3, with our own scripts for the force constants", "known_error": "In our tests near 300 K, some in PBEsol, crystals that were too anharmonic for this method or had imaginary modes came out at 0.3 to 4 times the measured value."}, "notes": ["The crystal is taken as perfectly ordered, and any mixing of its elements on one kind of site, as in a solid solution, would usually lower the conductivity, and greatly if their masses differ widely.", "An element's sites are numbered in the order in which the structure lists them.", "Wavevectors q are in the reciprocal axes of the conventional cell.", "The vibrations are calculated without spin–orbit coupling, which can shift them with such heavy atoms.", "The remaining notes are on the crystal's structure and ground state.", "Without spin–orbit coupling, the gap in r²SCAN+rVV10 of a compound of Pb, Bi or Po can be far wider than the real one, as it is in PbTe and Bi₂Te₃.", "r²SCAN+rVV10 can choose the wrong magnetic order, or give one to a crystal that really has none."], "caution": "Some of these results are doubtful; see the notes after them.", "structure": {"cell": {"a": 4.206, "b": 17.775, "c": 12.738}, "sites": [["Ba", "4a", 0, 0.1173, 0], ["Ba", "4a", 0, 0.1327, 0.3562], ["Bi", "4a", 0, 0.1993, 0.6603], ["Mn", "4a", 0, 0.4523, 0.2642], ["S", "4a", 0, 0.0198, 0.6947], ["S", "4a", 0, 0.2971, 0.0168], ["S", "4a", 0, 0.3232, 0.3167], ["S", "4a", 0, 0.3437, 0.6764], ["S", "4a", 0, 0.4932, 0.9206]], "relaxed_in": "r²SCAN+rVV10", "starting_structure": "a calculated one from the Alexandria database"}, "values": {"conductivity_W_per_m_K": null}, "ground_state": {"method": "r²SCAN+rVV10", "program": "dft", "energy_above_hull_meV_per_atom": 43, "magnetic_order": "antiferromagnetic"}, "notes_on_the_results": {"notes": ["The conductivity isn't settled, since in displacements as large as thermal motion's at 600 K the cubic forces are 30.7% of the harmonic ones, and we trust force constants of the lattice at rest only up to 30%. The fitted force constants give no imaginary phonon.", "Its phonons' widths are on average 9.5% of their frequencies, where we trust this perturbation theory only up to 8%. The solution itself came to 0.66 W/(m K), as a mean over directions. That and the figures below may be far off, and count as no values. In our tests, crystals that were too anharmonic mostly came out at 0.4 to 0.9 times their measured conductivities, but CuI at 4 times. The force constants were fitted to the forces in 40 randomly displaced supercells, without the long-range forces of Born charges, for which the crystal's gap in r²SCAN+rVV10 is too narrow.", "By direction, the solution came to 1.11 W/(m K) along a, 0.42 along b and 0.46 along c.", "The forces are those of the antiferromagnetic state that was calculated, at 0 K. Its spins then have less symmetry than the crystal, so the fit averages the force constants over their domains, and misses the harmonic forces by 3.3%. Heat that the spins carry is left out, and so is their scattering of phonons. That scattering would lower the lattice's part, above all where the spins are disordered. In our test at 300 K, MnF₂, MnO and MnTe, and NiO and Fe₂O₃ with a U, came out at 0.7 to 1.4 times their measured conductivities, but Cr₂O₃ at 3.4 times.", "The heat capacity is 1.54 MJ/(m³ K). In displacements as large as classical thermal motion's, the cubic forces are 31% of the harmonic ones. The strongest bonds set that figure, which says little of a loosely held atom. Over all the modes, most of which carry little heat, the phonons' widths are on average 9.5% of their frequencies. Four-phonon collisions make 16% of the scattering of those that carry the heat.", "Half of the heat is carried by phonons below 33 cm⁻¹, and nine tenths below 96, in a spectrum that reaches 360 and whose widest gap runs from 306 to 355. Half is carried by free paths of over 7.3 nm, in modes that hold 0.86% of the heat capacity. Half is carried by phonons that are faster than 1.6 km/s, and half by those that live longer than 3.9 ps. These medians follow whichever modes still carry the heat, so more scattering can raise them. Those figures are of the mean over directions. In the worst one, half of the heat is carried by modes that hold 0.13% of the heat capacity, and the carriers' velocities have a median component that way of 1.5 km/s, and their lifetimes a median of 6.4 ps. In the best, those are 1.0%, 1.5 km/s and 2.9 ps.", "By frequency, in steps of 20 cm⁻¹ from zero, the shares of the heat are 26, 33, 18, 8, 5, 3, 1 and 1%, with 5% above 160. By branch, counted from the lowest at each wavevector, the first 6 carry 26, 20, 18, 4, 4 and 2%, and the other 48 together 25%.", "These are the 8 modes with the largest shares of the heat on this mesh of 390 wavevectors, each with its number of equivalent wavevectors, its frequency, speed and lifetime, and their joint share: branch 1 at q = (1/13, 0, 1/5), ×4, 15 cm⁻¹, 2.0 km/s, 27 ps, 3.8%; branch 3 at q = (0, 0, 1/5), ×2, 17 cm⁻¹, 3.2 km/s, 18 ps, 3.1%; branch 1 at q = (1/13, 1/3, 1/5), ×8, 19 cm⁻¹, 1.9 km/s, 13 ps, 2.9%; branch 1 at q = (1/13, 0, 0), ×2, 14 cm⁻¹, 2.3 km/s, 23 ps, 2.6%; branch 2 at q = (0, 1/3, 0), ×2, 15 cm⁻¹, 2.3 km/s, 20 ps, 2.3%; branch 3 at q = (1/13, 0, 0), ×2, 26 cm⁻¹, 4.0 km/s, 6.9 ps, 2.3%; branch 3 at q = (0, 1/3, 0), ×2, 22 cm⁻¹, 3.3 km/s, 9.3 ps, 2.2%; branch 3 at q = (0, 1/3, 1/5), ×4, 27 cm⁻¹, 3.0 km/s, 6.5 ps, 2.0%. The modes nearest Γ also stand for the longer waves that the mesh misses, so their shares, and those of the lowest frequencies, depend on the mesh. The four-phonon rates are sampled at random, so the lifetime and share of a mode that is scattered mostly that way can be far off.", "It would be 14% higher without four-phonon scattering, the same with one isotope of each element, and 1% lower by relaxation times, which treat every collision as resisting the flow. Tunnelling between modes gives 36% of it, or 0.24 W/(m K), which is left out of the shares of the heat above. Our own correction for the longest sound waves, which phono3py's mesh samples poorly, gives 9% of the conductivity. In grains of 100 nm, whose walls scatter every phonon, it is 0.61 W/(m K), or 92% as much. That includes 0.24 W/(m K) of tunnelling, which was calculated again with the walls' scattering added to the modes' widths. Of the heat in those grains, tunnelling aside, half is carried below 36 cm⁻¹ and nine tenths below 102, and the lowest three branches carry 60%. With tunnelling, the conductivity within such a grain is 1.03 W/(m K) along a, 0.38 along b and 0.42 along c. Tunnelling isn't calculated again for the mean values without four-phonon scattering and with one isotope of each element, but is held at 0.24 W/(m K).", "By the fitted force constants, the lowest optical mode at Γ is 35 cm⁻¹, moving the atoms mostly along a, with 94% of its kinetic energy on Bi; and the lowest mode of the waves that double the cell, at q = (0, 0, 1/2), is 22 cm⁻¹, moving the atoms mostly along b, with 36% of its kinetic energy on Ba (20% on Ba2 and 16% on Ba1), 33% on Bi and 23% on S. Under 40 cm⁻¹ the fit can be off by tens of cm⁻¹, and can hide a weak instability. A mode can be low because its atoms are heavy, so these shares needn't show which atom is held most loosely.", "At 600 K its phonons are strongly damped. Heat then also shifts their frequencies, which is left out, and can change the value by a third or more.", "A separate calculation of its harmonic spectrum, by frozen waves, found no imaginary mode at its own wavevectors.", "The remaining notes are on the crystal's structure and ground state.", "Against the structure on which the magnetic orders were first compared, the lowest one's relaxation shifts atoms by up to 0.09 Å.", "The ground state's band edges weren't searched for again with spin–orbit coupling, so its gap with that may be too wide."]}, "run_times": {"this_property": ["Drawing of randomly displaced supercells: 3 s on 4 vCPUs (AMD EPYC).", "r²SCAN+rVV10 single point, 42 runs (spin-polarised): from 92 s (108 atoms, 2×2×2 k-mesh) to 6.8 min (180 atoms, 2×2×2 k-mesh) on 16 vCPUs (AMD EPYC), summing to 2.8 h.", "r²SCAN+rVV10 single point, 2 runs (180 atoms, 12 k-points, spin-polarised): 3.8 to 5.4 min each on 32 vCPUs (AMD EPYC).", "phono3py and FourPhonon, phonon Boltzmann transport with three-phonon scattering and randomly sampled four-phonon processes, after a fit of force constants to given forces (18 atoms, 390 three-phonon q-points): 6.0 min on 16 vCPUs (AMD EPYC).", "Together these used 52 vCPU-hours."]}}